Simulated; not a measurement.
{"material": "amorphous SiO₂/largely crystalline HfO₂ with an oxide layer of 50% Be and 50% Mg, at 10.9×10¹⁴ cations/cm²", "family": "thinner and thicker dipole layers between amorphous silica and largely crystalline hafnia", "design": {"dopant": "Be", "codopant": "Mg", "share": 50, "cations": 12}, "added_cations_1e14_per_cm2": {"Be": 5.44, "Mg": 5.44}, "method": "Learned potentials made this structure. NEP89 quenched the two films, and PET-MAD relaxed them, and then, with every mass set to 25 u, melted the middle of the stack at 5000 K, held it at 3200 K for 4.5 ps, cooled it to 1400 K in 9 ps and then to 100 K, and relaxed it. r²SCAN at 500 eV (PAW, Γ point, dipole correction) then relaxed it for up to 12 steps, towards 0.12 eV/Å. Atoms tagged 0 stayed where the potentials put them, and those tagged 2 moved as one body. The undoped stacks' and crystalline oxides' values were calculated beforehand in the DFT code, with the same PAW files. A threshold shift is the vacuum step of a blank, which is the same stack with a layer of HfO₂, less this stack's. The blank's layer has as many cations as this one. What HSE06 adds to the blank is taken from a blank with eight. No cell was tested for whether bonds still join the silica to the hafnia.", "check_against_measurements": "At this dose the method failed its check. With La, Al and Y, mean shifts from the blank were 0.37 V off, where predicting no shift gives 0.29, though the three came out in the measured order. From the stack with no layer, which wasn't the check's zero, they were 0.20 V off. The measured values were interpolated or scaled from other doses, and the other elements and quantities are unchecked at this one. No measured shift was compared for Be. Measured with Mg alone, in other stacks: −0.2 V (Ritzenthaler et al., ICICDT 2015) and −0.5 V (Sato et al., VLSI Symposium 2008), both at unknown doses.", "limits": "There is no silicon channel, gate metal or fixed charge, and the layer was put at the interface by hand. The potentials have no explicit long-range electrostatics. PET-MAD's energies favour large dipoles more than r²SCAN's do, so it probably exaggerates differences between layers. The slab's free faces can set its gap. The melt's height is fixed by an assumed volume for each oxide, which the added thickness mostly repeats.", "note": "This is one small glass. Its step scatters from glass to glass by 0.6 to 1.2 V, depending on the layer, so only the mean of many is a prediction. A state's shares are as the DFT code divides it among the atoms, and another division would give other shares.", "zero_of_the_shifts": "The blank only adds HfO₂ to HfO₂, which should shift nothing, yet its vacuum step lies 0.41 ± 0.05 V from that of the stack with no layer, for an unknown cause. So the zero of these shifts is unsure by about that much, and those from the blank were mostly more negative than the measured ones. This layer's mean shift is negative from the blank and positive from the stack with no layer, so the calculation doesn't show which way it moves a threshold.", "threshold_shift_of_all_cells_V": {"mean": -0.399, "standard_error": 0.084, "cells": 128, "mean_from_the_stack_with_no_layer": 0.011}, "r2SCAN": {"vacuum_step_hafnia_less_silica_eV": -2.153, "slab_gap_eV": 3.89, "highest_filled_state_shares": {"Si": 0.03, "O": 0.94, "Hf": 0.0, "Be": 0.02, "Mg": 0.01}, "lowest_empty_state_shares": {"Si": 0.0, "O": 0.4, "Hf": 0.6, "Be": 0.0, "Mg": 0.0}, "threshold_shift_V": 0.63, "largest_force_left_eV_per_angstrom": 0.094, "dopants": {"Be": {"effective_coordination_number": 3.16, "oxygen_bond_angstrom": 1.577, "share_of_its_oxygens_on_Si": 0.35, "share_of_its_oxygens_on_Hf": 0.53}, "Mg": {"effective_coordination_number": 4.36, "oxygen_bond_angstrom": 2.017, "share_of_its_oxygens_on_Si": 0.36, "share_of_its_oxygens_on_Hf": 0.64}}, "Si_O_Si_bridges": 44, "oxygens_on_one_Si": 9, "O_O_bonds": 0}, "structure_from_the_learned_potentials": {"cell_angstrom": [10.5, 10.5, 28.0], "elements": "Si O O O O O O O O O Si Si O Si O O O O O Si O O Si Si Si O O Si O O O O O Si Si Si Si O O O Si O Si O O Si O Si O O O O O O O Si Si O O Si O Si Si O O Si O O O O O Si Hf Hf O Hf Hf O O O Hf O Hf O O O O O O O O O O O Hf Hf O O O O O O O O O O O Hf O O O Hf O Hf Hf O Hf O O Hf O Hf Hf O O Hf O O Hf O O Hf Hf O Hf O O O Hf O Hf O O Hf Be O O O Mg Mg O O Mg Mg Mg O Be Be O O O O Mg Be O O Be Be", "tags": "010010000000111110100001100110100011110101010110101010110010011000011110111212122212222222211122112221121221121212111212122211122111212111121221111111111111111111111111", "positions_angstrom": [[1.001, 0.464, 6.021], [0.863, 9.375, 9.753], [0.733, 9.462, 5.394], [10.414, 1.648, 5.679], [2.793, 9.114, 11.74], [9.079, 9.995, 8.358], [3.467, 5.588, 7.233], [7.79, 6.24, 5.033], [2.524, 7.428, 5.408], [0.857, 7.606, 7.346], [3.625, 1.691, 6.484], [9.263, 5.832, 5.616], [0.623, 0.041, 12.011], [4.319, 9.691, 11.677], [6.471, 1.355, 11.926], [7.945, 4.766, 13.109], [7.154, 6.57, 11.419], [1.061, 4.887, 7.582], [4.526, 0.167, 12.989], [0.24, 6.236, 7.976], [2.949, 3.075, 6.971], [9.174, 3.035, 7.712], [0.988, 7.881, 5.743], [7.814, 5.068, 11.383], [2.542, 3.981, 10.979], [4.939, 6.402, 5.085], [7.831, 2.153, 5.655], [0.508, 1.636, 11.377], [0.16, 6.521, 9.519], [4.55, 7.909, 7.165], [5.152, 2.157, 9.762], [6.599, 3.22, 7.712], [0.977, 0.293, 7.627], [2.572, 4.368, 7.845], [6.444, 2.43, 10.766], [0.039, 10.499, 8.904], [0.355, 6.267, 11.07], [7.437, 8.96, 10.2], [10.41, 6.859, 5.023], [5.385, 8.466, 11.829], [3.802, 6.824, 6.2], [7.758, 2.242, 9.834], [9.294, 2.764, 6.089], [8.143, 4.69, 9.702], [5.089, 1.95, 5.817], [6.408, 7.801, 10.749], [2.848, 4.155, 9.394], [7.906, 3.385, 8.69], [1.833, 2.498, 11.122], [3.947, 0.714, 7.718], [8.778, 0.986, 17.612], [9.305, 6.053, 7.24], [10.381, 1.284, 9.912], [6.349, 5.993, 7.195], [1.527, 5.215, 11.375], [8.076, 8.598, 15.233], [7.565, 9.588, 8.689], [6.233, 4.165, 5.258], [0.616, 7.735, 11.782], [6.339, 5.727, 5.588], [6.504, 0.295, 8.463], [5.0, 0.733, 8.986], [1.246, 9.162, 11.304], [2.498, 0.951, 5.573], [7.126, 8.416, 7.67], [6.422, 2.822, 6.126], [9.533, 4.225, 5.363], [9.503, 5.669, 11.685], [5.582, 7.24, 9.468], [3.775, 4.056, 11.912], [4.46, 10.237, 10.154], [5.906, 7.376, 7.9], [1.831, 2.619, 18.806], [8.54, 2.652, 18.821], [3.66, 1.476, 18.407], [8.697, 6.896, 22.548], [3.102, 5.487, 17.586], [1.694, 8.151, 20.964], [0.35, 8.894, 16.812], [1.697, 0.176, 21.159], [3.446, 9.563, 21.448], [5.196, 8.151, 20.966], [6.896, 0.064, 17.453], [10.45, 5.747, 22.972], [3.446, 2.94, 22.919], [8.697, 5.424, 21.162], [10.446, 8.186, 22.921], [5.195, 2.9, 20.962], [6.942, 2.939, 22.918], [6.946, 8.189, 22.923], [3.448, 0.5, 22.972], [1.727, 3.957, 17.364], [2.684, 9.434, 17.15], [1.138, 7.041, 14.83], [3.447, 4.312, 21.448], [10.446, 9.561, 21.45], [9.074, 6.389, 17.707], [5.367, 5.506, 13.545], [10.447, 2.938, 22.917], [6.946, 0.499, 22.977], [1.697, 2.901, 20.963], [7.04, 9.356, 19.309], [10.411, 3.632, 19.293], [3.447, 5.749, 22.975], [1.289, 6.522, 17.662], [8.696, 8.151, 20.966], [5.198, 0.175, 21.158], [8.572, 8.045, 18.835], [3.181, 5.637, 15.526], [5.195, 5.426, 21.159], [6.504, 8.384, 14.85], [6.946, 9.562, 21.452], [7.993, 8.816, 16.935], [1.698, 6.896, 22.546], [5.125, 2.803, 18.866], [0.925, 1.146, 17.963], [5.135, 7.959, 18.835], [8.696, 0.175, 21.163], [6.874, 6.816, 18.937], [5.197, 1.646, 22.546], [6.954, 4.054, 19.305], [8.696, 1.647, 22.548], [5.196, 6.896, 22.548], [6.945, 5.75, 22.972], [3.416, 9.45, 19.409], [4.998, 6.699, 15.089], [3.496, 4.102, 19.255], [10.447, 0.499, 22.973], [1.698, 1.648, 22.546], [10.372, 8.981, 19.346], [3.9, 8.388, 14.774], [1.708, 8.371, 18.635], [6.945, 4.312, 21.447], [1.114, 10.359, 14.742], [10.448, 4.312, 21.447], [3.342, 6.984, 18.963], [10.233, 1.995, 15.176], [5.429, 3.802, 17.161], [7.076, 5.307, 17.516], [1.699, 5.426, 21.156], [2.006, 8.78, 15.352], [3.442, 8.19, 22.918], [8.696, 2.901, 20.964], [10.394, 0.461, 16.435], [1.687, 5.579, 14.803], [8.934, 7.296, 14.853], [10.241, 2.291, 12.647], [8.798, 10.005, 14.839], [10.042, 0.548, 13.681], [10.418, 4.837, 17.73], [8.582, 3.895, 17.307], [6.424, 3.971, 11.368], [10.271, 7.15, 16.27], [9.554, 5.784, 13.699], [5.632, 2.73, 15.528], [5.233, 2.841, 13.711], [5.019, 4.121, 12.746], [6.811, 5.145, 14.009], [0.526, 4.571, 14.4], [5.062, 6.534, 17.181], [6.684, 1.545, 18.818], [6.016, 0.854, 15.847], [5.216, 9.874, 14.701], [3.714, 10.294, 18.07], [5.131, 9.557, 17.601], [6.832, 5.517, 15.526], [5.354, 1.535, 12.919], [0.082, 3.084, 14.138]]}, "structure_after_r2SCAN": {"cell_angstrom": [10.5, 10.5, 28.0], "elements": "Si O O O O O O O O O Si Si O Si O O O O O Si O O Si Si Si O O Si O O O O O Si Si Si Si O O O Si O Si O O Si O Si O O O O O O O Si Si O O Si O Si Si O O Si O O O O O Si Hf Hf O Hf Hf O O O Hf O Hf O O O O O O O O O O O Hf Hf O O O O O O O O O O O Hf O O O Hf O Hf Hf O Hf O O Hf O Hf Hf O O Hf O O Hf O O Hf Hf O Hf O O O Hf O Hf O O Hf Be O O O Mg Mg O O Mg Mg Mg O Be Be O O O O Mg Be O O Be Be", "tags": "010010000000111110100001100110100011110101010110101010110010011000011110111212122212222222211122112221121221121212111212122211122111212111121221111111111111111111111111", "positions_angstrom": [[1.001, 0.464, 6.021], [0.839, 9.263, 9.686], [0.733, 9.462, 5.394], [10.414, 1.648, 5.679], [2.8, 8.84, 11.547], [9.079, 9.995, 8.358], [3.467, 5.588, 7.233], [7.79, 6.24, 5.033], [2.524, 7.428, 5.408], [0.857, 7.606, 7.346], [3.625, 1.691, 6.484], [9.263, 5.832, 5.616], [0.699, -0.129, 11.992], [4.281, 9.503, 11.538], [6.446, 1.149, 11.798], [7.883, 4.469, 13.024], [7.163, 6.474, 11.447], [1.061, 4.887, 7.582], [4.427, -0.057, 12.878], [0.24, 6.236, 7.976], [2.949, 3.075, 6.971], [9.174, 3.035, 7.712], [0.988, 7.881, 5.743], [7.751, 4.939, 11.371], [2.44, 3.892, 10.984], [4.939, 6.402, 5.085], [7.831, 2.153, 5.655], [0.407, 1.461, 11.434], [0.136, 6.456, 9.532], [4.55, 7.909, 7.165], [5.107, 2.082, 9.745], [6.599, 3.22, 7.712], [0.977, 0.293, 7.627], [2.572, 4.368, 7.845], [6.424, 2.307, 10.711], [0.043, 10.439, 8.887], [0.304, 6.175, 11.084], [7.458, 8.896, 10.19], [10.41, 6.859, 5.023], [5.406, 8.357, 11.795], [3.802, 6.824, 6.2], [7.765, 2.211, 9.81], [9.294, 2.764, 6.089], [8.088, 4.666, 9.704], [5.089, 1.95, 5.817], [6.456, 7.706, 10.733], [2.765, 4.087, 9.405], [7.906, 3.385, 8.69], [1.598, 2.496, 11.202], [3.947, 0.714, 7.718], [8.426, 0.146, 17.517], [9.305, 6.053, 7.24], [10.327, 1.15, 9.955], [6.349, 5.993, 7.195], [1.525, 5.188, 11.433], [7.809, 7.916, 15.146], [7.565, 9.588, 8.689], [6.233, 4.165, 5.258], [0.519, 7.66, 11.779], [6.339, 5.727, 5.588], [6.504, 0.295, 8.463], [4.987, 0.676, 8.958], [1.24, 9.009, 11.22], [2.498, 0.951, 5.573], [7.126, 8.416, 7.67], [6.422, 2.822, 6.126], [9.533, 4.225, 5.363], [9.486, 5.482, 11.672], [5.609, 7.172, 9.463], [3.685, 3.8, 11.897], [4.449, 10.105, 10.056], [5.906, 7.376, 7.9], [1.473, 1.74, 18.679], [8.162, 1.789, 18.695], [3.299, 0.59, 18.289], [8.31, 5.926, 22.43], [2.808, 4.619, 17.448], [1.306, 7.18, 20.845], [0.049, 8.082, 16.681], [1.309, -0.795, 21.04], [3.059, 8.592, 21.329], [4.808, 7.18, 20.847], [6.522, -0.761, 17.313], [10.062, 4.776, 22.853], [3.059, 1.969, 22.8], [8.309, 4.453, 21.044], [10.059, 7.216, 22.802], [4.807, 1.929, 20.844], [6.555, 1.968, 22.8], [6.558, 7.218, 22.805], [3.06, -0.471, 22.854], [1.439, 3.075, 17.232], [2.374, 8.541, 17.023], [0.79, 6.31, 14.602], [3.059, 3.341, 21.329], [10.059, 8.59, 21.332], [8.736, 5.529, 17.596], [5.309, 5.182, 13.422], [10.06, 1.967, 22.798], [6.558, -0.472, 22.858], [1.309, 1.93, 20.844], [6.66, 8.464, 19.195], [10.039, 2.755, 19.133], [3.06, 4.778, 22.856], [0.962, 5.649, 17.454], [8.308, 7.18, 20.847], [4.811, -0.796, 21.04], [8.206, 7.171, 18.721], [2.901, 4.979, 15.406], [4.808, 4.455, 21.041], [6.22, 7.77, 14.797], [6.558, 8.591, 21.334], [7.725, 8.052, 16.845], [1.31, 5.925, 22.427], [4.746, 1.932, 18.738], [0.581, 0.247, 17.882], [4.772, 7.118, 18.716], [8.308, -0.796, 21.045], [6.519, 5.948, 18.865], [4.81, 0.676, 22.428], [6.568, 3.159, 19.198], [8.309, 0.676, 22.429], [4.808, 5.926, 22.43], [6.557, 4.779, 22.854], [3.052, 8.542, 19.288], [4.732, 6.121, 15.022], [3.128, 3.199, 19.166], [10.06, -0.472, 22.854], [1.31, 0.677, 22.427], [10.011, 8.051, 19.223], [3.615, 7.79, 14.589], [1.356, 7.477, 18.48], [6.557, 3.342, 21.329], [0.805, 9.607, 14.634], [10.06, 3.341, 21.328], [2.981, 6.082, 18.835], [9.941, 1.267, 15.179], [4.989, 3.052, 17.076], [6.724, 4.49, 17.439], [1.312, 4.455, 21.037], [1.697, 8.02, 15.192], [3.055, 7.219, 22.799], [8.308, 1.93, 20.845], [10.034, -0.366, 16.33], [1.43, 4.891, 14.758], [8.648, 6.618, 14.779], [10.01, 1.885, 12.71], [8.526, 9.326, 14.742], [9.832, -0.014, 13.575], [10.069, 3.906, 17.474], [8.164, 3.018, 17.169], [6.328, 3.838, 11.311], [9.964, 6.336, 16.18], [9.56, 5.286, 13.636], [5.424, 2.08, 15.425], [5.223, 2.531, 13.627], [4.983, 3.823, 12.63], [6.717, 4.711, 13.953], [0.22, 3.893, 14.582], [4.745, 5.772, 17.091], [6.305, 0.676, 18.69], [5.693, 0.165, 15.747], [4.969, 9.277, 14.438], [3.358, 9.428, 17.955], [4.785, 8.744, 17.504], [6.56, 4.834, 15.492], [5.333, 1.252, 12.806], [-0.234, 2.448, 14.232]]}, "run_times": ["melt and quench of 2 cells with the learned potential PET-MAD, 64 runs (168 atoms): 2,767 to 6,503 s each on 4 vCPUs (AMD EPYC, Intel Xeon).", "r²SCAN relaxation, 128 runs (168 atoms): 121 to 727 s each on 16 vCPUs (AMD EPYC, Intel Xeon).", "HSE06 single point, 4 runs (168 atoms): 395 to 955 s each on 16 vCPUs (AMD EPYC, Intel Xeon)."]}